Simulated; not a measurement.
{"formula": "Cs2ZnGe3S8", "space_group": "P2_1/c", "property": "relaxed structure and ground state", "method": {"name": "BLYP", "program": "dft", "in_general": "The crystal is relaxed with density functional theory in a plane-wave PAW code, using BLYP, a GGA functional, with spin. DFT starts from a learned potential's guess (PET-MAD or PET-OMat) where that lies near the starting structure, and from the starting structure too where the guess goes far. A few collinear magnetic orders are tried wherever a moment survives, and the relaxation keeps the starting symmetry unless such an order lowers it. All this is at 0 K, for perfectly ordered crystals, without zero-point energy, spin–orbit coupling, a Hubbard U or long-range dispersion forces."}, "structure": {"cell": {"a": 7.525, "b": 17.699, "c": 16.51, "beta": 119.46}, "sites": [["Cs", "4e", 0.1486, 0.0674, 0.3909], ["Cs", "4e", 0.2661, 0.6543, 0.4677], ["Zn", "4e", 0.2068, 0.1427, 0.7304], ["Ge", "4e", 0.3121, 0.647, 0.7828], ["Ge", "4e", 0.4681, 0.0212, 0.2079], ["Ge", "4e", 0.4959, 0.6862, 0.2187], ["S", "4e", 0.159, 0.643, 0.8695], ["S", "4e", 0.1862, 0.549, 0.6736], ["S", "4e", 0.2013, 0.7455, 0.1886], ["S", "4e", 0.3122, 0.0302, 0.8279], ["S", "4e", 0.3129, 0.2461, 0.3275], ["S", "4e", 0.3425, 0.1349, 0.1327], ["S", "4e", 0.3875, 0.5714, 0.1431], ["S", "4e", 0.3495, 0.1442, 0.6281]], "relaxed_in": "BLYP", "starting_structure": "a calculated one from the Open Quantum Materials Database", "before_relaxation": {"space_group": "P2_1/c", "cell": {"a": 7.311, "b": 17.079, "c": 14.728, "beta": 116.02}, "sites": [["Cs", "4e", 0.1329, 0.0613, 0.3893], ["Cs", "4e", 0.2206, 0.6509, 0.4546], ["Zn", "4e", 0.2406, 0.1464, 0.743], ["Ge", "4e", 0.2767, 0.6491, 0.7772], ["Ge", "4e", 0.4628, 0.0204, 0.2021], ["Ge", "4e", 0.4766, 0.6847, 0.2061], ["S", "4e", 0.1095, 0.6475, 0.8701], ["S", "4e", 0.1696, 0.5441, 0.6673], ["S", "4e", 0.1764, 0.7418, 0.175], ["S", "4e", 0.3317, 0.0344, 0.8494], ["S", "4e", 0.3411, 0.2457, 0.3546], ["S", "4e", 0.3617, 0.1408, 0.1315], ["S", "4e", 0.3883, 0.5632, 0.1346], ["S", "4e", 0.3928, 0.149, 0.6312]]}}, "values": {"volume_Å3_per_atom": 34.19, "density_g_per_cm3": 2.79, "formation_energy_eV_per_atom": -0.753, "band_gap_eV": 2.03, "least_direct_gap_eV": 2.03, "magnetic_order": "none"}, "notes_on_the_results": {"notes": ["Relaxed Cs₂ZnGe₃S₈: space group P2_1/c, 56 atoms in the primitive cell, 34.19 Å³ per atom, 2.79 g/cm³", "Neighbours: Cs1 has 9 S at 3.69 to 4.39 Å [1 more S at 4.93 Å]. Cs2 has 8 S at 3.75 to 4.29 Å [2 more S at 4.68 to 4.71 Å]. Zn has 4 S (1 at 2.40, 2 at 2.41 and 1 at 2.44 Å) [ZnS₄ tetrahedron]. Ge1, Ge2 and Ge3 have 4 S at 2.20 to 2.34 Å [GeS₄ tetrahedron, angles 95 to 118°]. S1 and S5 have 1 Ge at 2.20 to 2.24 Å, 1 Zn at 2.41 Å (Ge–S–Zn 103 to 110°) and 2 Cs at 3.73 to 3.86 Å. S2, S3 and S6 have 2 Ge at 2.28 to 2.34 Å (85 to 104° apart) and 2 Cs at 3.90 to 4.29 Å. S4 has 1 Ge at 2.21 Å, 1 Zn at 2.44 Å (Ge–S–Zn 102°) and 3 Cs (2 at 3.97 and 1 at 4.11 Å). S7 has 2 Ge at 2.31 and 2.32 Å (85° apart) and 3 Cs (1 at 3.79, 1 at 3.80 and 1 at 4.39 Å). S8 has 1 Ge at 2.23 Å, 1 Zn at 2.40 Å (Ge–S–Zn 107°) and 1 Cs at 3.69 Å. The shortest Ge–Ge distance is 3.12 Å and Zn–Ge 3.60 Å.", "DFT ends in this structure both from the starting structure and from a learned potential's guess.", "Formation energy: −0.753 eV per atom, from bcc Cs (space group Im-3m), hcp Zn (space group P6_3/mmc), Ge (space group Fd-3m) and orthorhombic S₈ (space group Fddd).", "Magnetism: no moments survive from a start with parallel spins.", "Band gap (BLYP): 2.03 eV, direct, at Γ."]}, "run_times": {"this_calculation": ["The learned potential PET-MAD, first guess at the structure, which DFT may not use (56 atoms): 15 s on 4 vCPUs (Intel Xeon).", "BLYP single point, 3 runs (56 atoms): from 31 s (36 k-points) to 54 s (8 k-points, spin-polarised) on 16 vCPUs, summing to 2.2 min.", "BLYP relaxation, 4 runs (56 atoms): from 15 s (6 k-points, 2 steps) to 69 s (8 k-points, 11 steps) on 16 vCPUs (Intel Xeon), summing to 2.6 min.", "BLYP single point with band energies, 2 runs (56 atoms, 6 k-points): 14 s (bands at 5 k-points) and 45 s (bands at 33 k-points) on 16 vCPUs (AMD EPYC).", "Together these used 94 vCPU-minutes."]}}